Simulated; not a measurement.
{"formula": "Sr3Zn4Ge2", "space_group": "C2/m", "property": "orbital make-up of the electronic states", "method": {"name": "r²SCAN, with Löwdin's projections of the states", "program": "our DFT code", "known_error": "In our tests on 61 crystals, our DFT code and VASP agreed within 0.05 eV on a centre and 1 point on a share nine times in ten, but another choice of orbitals often changes a share by 10 to 60% of itself, and typically moves a centre by 0.1 eV, or by 0.3 for an early metal's d and 0.7 for a metal's p."}, "notes": ["Our DFT code projects the states on free atoms' orbitals, made orthogonal by Löwdin's method, and our own script averages over energy, so counts and shares are approximate.", "A shell's centre is the mean energy of the middle 80% of its filled states, over all its element's atoms, and its marks are the means around their 10% and 90% points. Its count includes its share of the bonds, so a formally empty shell has one too.", "In our tests against measurement (in arXiv:1505.05245 and arXiv:2007.11150), r²SCAN put the d states of Zn and Cd 1.6 to 3.2 eV too high.", "Energies are from the Fermi level, and states are counted down to −17 eV. A shell may have gaps between its marks, so its centre is a mean and needn't be a level. Weight in a distant band can pull a mark far out, and the centre too.", "Densities of states are of both spins, and are converged to about 5%, except beside narrow peaks and in dips. Those at the Fermi level are averaged over about 0.1 eV, so beside a steep edge they take in its tail.", "The rest of the states lies in shells that aren't named, such as most elements' outer s, or in no orbital, as between the atoms. Most metals' empty p shells aren't projected on, so their neighbours' counts and shares take in part of that weight.", "The empty d shell of Sr is projected on for the shares, and not for the counts.", "The d shell of Sr is wide enough to take in part of the neighbours' states, so its weight at the Fermi level can be too high."], "structure": {"cell": {"a": 11.714, "b": 4.371, "c": 8.828, "beta": 101.79}, "sites": [["Sr", "2a", 0, 0, 0], ["Sr", "4i", 0.332, 0, 0.3385], ["Zn", "4i", 0.0512, 0, 0.3847], ["Zn", "4i", 0.2767, 0, 0.9386], ["Ge", "4i", 0.3903, 0, 0.7255]], "relaxed_in": "r²SCAN", "starting_structure": "a calculated one from the Alexandria database"}, "values": {"filled_shells": {"Zn 3d": {"electrons_per_atom": 10.0, "centre_eV": -7.43, "lower_mark_eV": -7.7, "upper_mark_eV": -7.1}, "Ge 4s": {"electrons_per_atom": 1.7, "centre_eV": -8.26, "lower_mark_eV": -9.3, "upper_mark_eV": -3.8}, "Ge 4p": {"electrons_per_atom": 4.3, "centre_eV": -1.97, "lower_mark_eV": -4.8, "upper_mark_eV": -0.8}}, "states_at_the_fermi_level_per_eV_per_atom": 0.43, "mean_states_per_eV_per_atom_in_ranges_from_the_fermi_level": {"−1.5 to 0 eV": 0.51, "−0.3 to 0 eV": 0.37, "0 to 0.3 eV": 0.43, "0 to 1.5 eV": 0.43}, "shares_at_the_fermi_level_percent": {"Sr 4d": 48, "Ge 4p": 15, "Zn 3d": 1, "Ge 4s": 1, "the rest": 36}, "states_at_the_fermi_level_per_eV_per_atom_of_its_element": {"Sr 4d": 0.62, "Zn 3d": 0.007, "Ge 4s": 0.012, "Ge 4p": 0.29}}, "ground_state": {"method": "r²SCAN", "program": "our DFT code", "energy_above_hull_meV_per_atom": 29, "magnetic_order": "none"}, "notes_on_the_results": {"notes": ["Within 1.5 eV of the Fermi level the density of states, per eV and atom and averaged over about 0.1 eV, is highest (0.86) at −1.00 eV. It stays above half of that from −2.08 to −0.78 eV, which reaches beyond those 1.5 eV. Within 1.5 eV of the Fermi level it is lowest (0.26) at −0.40 eV."]}, "run_times": {"this_property": ["Our DFT code, r²SCAN single point with density of states, 2 runs (9 atoms, 324 k-points, 2,048-point k-mesh for the density of states): 44 to 51 s each on 16 vCPUs (AMD EPYC).", "Of these, the runs added for the analysis of the shells (methods run: r²SCAN) used 12 vCPU-minutes.", "Of these, the runs added for the analysis of the Fermi level (methods run: r²SCAN) used 14 vCPU-minutes.", "A calculation may also rest on runs that weren't added for it."]}}